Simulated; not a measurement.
{"formula": "LiCaGaN2", "space_group": "P2_1/c", "property": "band gap under pressure", "method": {"name": "r²SCAN, from cells of slightly less and more volume with the shape and atoms relaxed, at 0 K", "program": "dft", "known_error": "In our tests of r²SCAN on nine mostly stiff crystals without moments, the gap's dE/d ln V was on average 1.0 eV from the measured one and its dE/dP 7 meV per GPa, though a soft crystal's error per GPa can be many times that."}, "notes": ["The remaining notes are on the crystal's structure and ground state.", "The gap in r²SCAN is typically 20 to 30% too narrow, by our tests."], "structure": {"cell": {"a": 5.77, "b": 6.909, "c": 5.876, "beta": 90.04}, "sites": [["Li", "4e", 0.1317, 0.105, 0.0895], ["Ca", "4e", 0.4778, 0.1269, 0.7573], ["Ga", "4e", 0.1237, 0.6402, 0.0786], ["N", "4e", 0.2209, 0.1111, 0.4299], ["N", "4e", 0.2392, 0.638, 0.402]], "relaxed_in": "r²SCAN", "starting_structure": "a calculated one from the Materials Project"}, "values": {"gap_slope_with_pressure_meV_per_GPa": 52.6, "gap_slope_with_log_volume_eV": -6.04, "least_direct_gap_slope_with_log_volume_eV": -6.04, "hydrostatic_bulk_modulus_GPa": 115}, "ground_state": {"method": "r²SCAN", "program": "dft", "energy_above_hull_meV_per_atom": 0, "band_gap_eV": 2.8, "magnetic_order": "none"}, "notes_on_the_results": {"notes": ["With 2% less and more volume (steps of 0.02 in ln V), and the shape and atoms relaxed, the pressure changes by +2.40 and −2.19 GPa, which is a bulk modulus of 115 GPa. Each 1% of volume changes a by 0.30%, b by 0.37% and c by 0.33%, and the angles too.", "The r²SCAN gap changes by +121 meV when squeezed and by −120 meV when stretched, so dE/d ln V is −6.04 eV and dE/dP is 52.6 meV per GPa.", "The gap stays direct, so the least direct gap has nearly the same slope."]}, "run_times": {"this_property": ["r²SCAN relaxation in a fixed cell, 7 runs (20 atoms, 160 k-points): from 15 s (3 steps) to 30 s (4 steps) on 16 vCPUs (AMD EPYC), summing to 2.6 min.", "r²SCAN single point with band energies, 3 runs (20 atoms, 36 k-points, bands at 68 k-points): 12 s each on 16 vCPUs (AMD EPYC), summing to 36 s.", "Together these used 51 vCPU-minutes."]}}